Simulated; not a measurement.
{"formula": "Mg3Au4In", "space_group": "P4/mmm", "property": "electric field gradients and quadrupole couplings", "method": {"name": "r²SCAN", "program": "dft", "known_error": "These runs use's own PAW data, which differ from the ground state's."}, "notes": ["The gradients are for atoms at rest. Vzz is the tensor's principal value of largest size. A coupling is the size of eQVzz/h, for the isotope's tabulated quadrupole moment Q (Stone, IAEA, INDC(NDS)-0833, 2021). A site's number counts its element's sites in the structure's order.", "Spin–orbit coupling is left out, which can move the gradients at and beside Au and In. In our tests it moved some heavy elements' by next to nothing, and Bi's in Bi₂Se₃ by over half."], "caution": "Some of these results are doubtful; see the notes after them.", "structure": {"cell": {"a": 4.657, "c": 6.664}, "sites": [["Mg", "1a", 0, 0, 0], ["Mg", "1b", 0, 0, 0.5], ["Mg", "1c", 0.5, 0.5, 0], ["Au", "4i", 0, 0.5, 0.2393], ["In", "1d", 0.5, 0.5, 0.5]], "relaxed_in": "r²SCAN", "starting_structure": "a calculated one from the Alexandria database"}, "values": {"sites": {"Mg1": {"Vzz_1e21_V_per_m2": 0.01}, "Mg2": {"Vzz_1e21_V_per_m2": -0.53, "asymmetry": 0.0, "isotope": "25Mg", "quadrupole_coupling_size_MHz": 2.53, "highest_NQR_line_MHz": 0.76}, "Mg3": {"Vzz_1e21_V_per_m2": 0.57, "asymmetry": 0.0, "isotope": "25Mg", "quadrupole_coupling_size_MHz": 2.76, "highest_NQR_line_MHz": 0.828}, "Au": {"Vzz_1e21_V_per_m2": 1.34, "asymmetry": 0.27, "Vzz_axis": "at right angles to c", "isotope": "197Au", "quadrupole_coupling_size_MHz": 17.7, "highest_NQR_line_MHz": 8.97}, "In": {"Vzz_1e21_V_per_m2": 0.69, "asymmetry": 0.0, "isotope": "115In", "quadrupole_coupling_size_MHz": 12.9, "highest_NQR_line_MHz": 2.15}}}, "ground_state": {"method": "r²SCAN", "program": "dft", "energy_above_hull_meV_per_atom": 15, "magnetic_order": "none"}, "notes_on_the_results": {"notes": ["At Au, a coarser mesh of k-points changes the gradient by 18%.", "By Löwdin's projections in the DFT code, Au's d orbitals hold 9.79 electrons, and dxy + dx²−y² − (dxz + dyz)/2 − dz² is −0.02, with z along the axis of Vzz. These counts move charge from anions to cations, so they compare only between sites with like neighbours, and to about 0.03 electron. A positive imbalance makes Vzz more positive, but uneven p orbitals, which aren't counted, often outweigh it.", "The gradient at Au is less sure than the known error says. Those of linear gold(I) were 11 to 38% too small, and those of square-planar gold(III) up to 1.9 mm/s off, most of all where the measured one is near zero.", "At Mg1, Mg2, Mg3 and In, a coarser mesh of k-points may change the gradient by up to a quarter, or by 0.04 × 10²¹ V/m² where it is small.", "At Mg1 the asymmetry comes out as 0.00, and 25Mg's coupling and highest NQR line as 0.034 and 0.01 MHz. Only Vzz is given as a value, and it shows only that the gradient is near zero, since in a metal so small a one may be mostly the k-mesh's noise."]}, "run_times": {"this_property": ["r²SCAN single point with electric field gradients (8 atoms, 2,704 k-points): 1.9 min on 4 vCPUs (Intel Xeon).", "r²SCAN single point with electric field gradients on a coarser k-mesh as a check (8 atoms, 1,280 k-points): 44 s on 4 vCPUs (Intel Xeon).", "r²SCAN single point (8 atoms, 640 k-points): 25 s on 4 vCPUs (AMD EPYC).", "Together these used 12 vCPU-minutes."]}}